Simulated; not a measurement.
{"property": "adsorption energy beyond DFT", "adsorbate": "AcOH", "adsorbate_name": "acetic acid", "adsorbate_formula": "C2H4O2", "surface": "TiN(111), with a full layer of O in the places of the next N, and H on one O in three", "series": ["Adsorption of the carboxylic acids, RCOOH, on TiN(111), with a full layer of O in the places of the next N, and H on one O in three, changing the group R", "Adsorption of AcOH on the metals, nitrides and oxides that meet in selective deposition, changing the surface", "Adsorption of AcOH on TiN(111), changing how the surface is ended"], "definition": "The energy of the slab with one adsorbate, less those of the relaxed clean slab and the free adsorbate, so that a negative one means binding. It has no zero-point, thermal or spin–orbit term.", "slab": "The slab was cut from the bulk crystal, with 7 atomic layers, of which 4 are Ti. The lowest 3 are held at the bulk's places. A held layer of O covers its back. Its cell has 48 Ti, 36 N, 24 O and 4 H, and one adsorbate on one side, which is 1.08 per nm².", "structures": "A value beyond DFT is from single points on r²SCAN+rVV10's lattice and structures, and not at its own minimum. The structure with the adsorbate is the lowest found in which it stays whole, from poses that learned potentials proposed. No atom of it is within bonding distance of the surface. It donates 1 hydrogen bond and accepts 1 hydrogen bond.", "methods": {"RPA": "Exact exchange and the RPA's correlation on PBEsol's orbitals, with PAW, cutoffs of 570 eV for the orbitals and 200 eV for the response, and the DFT code's own corrections for that cutoff and for the mesh. It takes the whole slab, without spin, in a cell 26 Å high, with a shifted 2×2 mesh, and the free adsorbate in a box. The slab has Fermi–Dirac smearing of 0.1 eV.", "the functionals": "Plane-wave PAW DFT, with a dipole correction and Gaussian smearing of 0.2 eV, extrapolated to none. r²SCAN+rVV10 relaxed the slabs at a cutoff of 570 eV with a shifted 2×2 mesh, and their energies are single points with a shifted 3×3 mesh. rev-vdW-DF2 and vdW-DF2 each relaxed the lowest structure and its references again, with no search of its own (so a looser form may be lower in it) and with the slab scaled to its own lattice, at 510 eV (570 for vdW-DF2). The free adsorbate is in a box, at Γ with 0.01 eV of smearing. The DFT code's cutoffs are the middle of a smooth edge, and its single points have its search for lower electronic states. The slab's runs have no spin."}, "known_errors": {"beyond DFT": "This sort of face and adsorbate is unchecked against measurements. In tests of convergence alone, a finer mesh or a higher response cutoff moved the RPA by 0.01 eV (1%) on average.", "the functionals": "This sort of face wasn't checked against measurements. On others r²SCAN+rVV10 mostly bound small adsorbates too strongly, with mean errors of 23% for atoms, radicals and CO on bare metals, 31% for other molecules there and 41% on bare conducting compounds. Against the RPA on its own structures, on Cu, Ru, Mo and TiN, r²SCAN+rVV10 bound molecules more strongly by 0.42 eV on average (44%, in 38 cases), and atoms and radicals by 0.45 eV (12%, in 17). rev-vdW-DF2 did so by 21% and 13%. In 70 random cases, two searches that were at least as thorough as this one differed by over 0.05 eV in five (by up to 1.2 eV, or about 50%), and in a sixth only one of them found a minimum with the molecule whole. So a lower structure is missed in a few per cent or more. In 25 cases, 1.3 to 2 times the area moved the energy by 0.02 eV on average (1%), and 0.19 at most. On ten metallic faces two more held layers moved CO's and O's energies by 0.06 eV on average (2%), and by 0.13 at most."}, "notes": ["The full, ordered layer is an idealised ending."], "adsorption_energy_eV": {"RPA": -0.8, "r²SCAN+rVV10": -0.97, "rev-vdW-DF2": -0.89, "vdW-DF2": -0.79}, "agreement": "All the methods agree on the sign.", "structure": {"about": "In Å, from the slab's nearest atom, with z along the outward normal.", "cell_ang": [[10.347, 0.0, 0.0], [-5.174, 8.961, 0.0], [0.0, 0.0, 31.0]], "adsorbate": ["C -0.14 -2.67 3.90", "C 0.38 -1.77 2.83", "O 1.55 -1.74 2.48", "O -0.58 -1.02 2.29", "H -0.79 -2.12 4.58", "H 0.69 -3.12 4.44", "H -0.74 -3.45 3.43", "H -0.23 -0.54 1.47"], "nearest_atoms_of_the_slab": ["O 0.00 0.00 0.00", "H 2.32 -1.51 1.03", "H -2.49 -1.47 1.05", "O 2.57 -1.49 0.07", "O 0.00 -2.97 -0.03", "O -2.58 -1.48 0.09", "Ti 0.80 -1.49 -1.09", "Ti -1.70 0.08 -1.06", "Ti 0.90 1.44 -1.05", "O -2.58 1.50 -0.03", "H 0.00 -5.99 1.05", "H -0.01 3.00 1.05", "O 2.58 1.50 -0.03", "O 0.00 2.99 0.09", "Ti -1.68 -3.04 -1.05", "O 2.58 -4.48 -0.03", "N -0.88 -1.49 -2.24"]}, "run_times": ["the RPA on PBEsol's orbitals, in the DFT code, 2 runs (112 to 120 atoms): 184 to 191 s each on one H200.", "the RPA on PBEsol's orbitals, for the free adsorbate, in the DFT code (8 atoms): 24 s on one H100."]}